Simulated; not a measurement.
{"compound": "SiBr4", "formula": "Br4Si", "g_per_mol": 347.7, "smiles": "Br[Si](Br)(Br)Br", "crystal": "The start is a measured structure (Wolf et al., 2009, doi:10.1107/S0108768109012051; COD 2105706). As it's used here, it's in Pa-3 and is made of molecules, with 8 Br4Si in a primitive cell.", "method": "Plane-wave PAW DFT in VASP 6.6.1, at 520 eV, without spin–orbit coupling. rev-vdW-DF2 relaxed the crystal, with its cell and in its starting symmetry unless a mode at Γ proved clearly unstable, and the free molecule. r²SCAN-D4, r²SCAN+rVV10 and, in all but the dearest crystals, PBE0-D4 are single points on those structures. The compound is taken to stay this crystal and to evaporate whole: melting, other crystal forms, the loss of a ligand and decomposition weren't calculated, so a value doesn't show that it can be sublimed. Each molecule is in a cube that keeps it over 9 Å from its images, with a dipole correction. The crystal's k-mesh is 2×2×2 for its energies, in a primitive cell of 11.0×11.0×11.0 Å. PBE0's exact exchange is cut off at 7 Å in both phases. No larger or smaller molecule was tried in the vapour. Every method shares rev-vdW-DF2's harmonic vibrations. The crystal has no thermal expansion or disorder, which overstates the entropy of sublimation and the pressure. The gas is ideal, with one conformer and any mirror image. Above its melting point the real pressure is the liquid's, which is lower. The vibrations come from finite differences, of 0.015 Å in the gas and 0.015 Å in the crystal, in a cell of 40 atoms at one k-point, with Phonopy and no dipole–dipole correction. Imaginary modes count as real, and none as under 8 cm⁻¹.", "known_errors": ["In a check against measurements, rev-vdW-DF2 met our marks for enthalpies and temperatures, but missed our mark for changes between like compounds. They're mostly halides, carbonyls, cyclopentadienyls and β-diketonates, with no amide or alkoxide. Some vibrations, single points and gases' shapes were redone after its first scores.", "On 69 measured crystals the enthalpy's mean error was 13% in rev-vdW-DF2, 13% in r²SCAN-D4, 19% in r²SCAN+rVV10 and 11% in PBE0-D4, with biases of +8%, +3%, +17% and +3%. Part of that is the measurements', as two of one compound differ by 13% on average, in the 39 that have several. In rev-vdW-DF2 the change between 92 like pairs was off by 14 kJ/mol (81% of its mean size), with the right sign in 40 of the 53 changes of 10 kJ/mol or more.", "On 29, the kelvins at which a measured pressure is reached were off by 8%, 12%, 8% and 12%, in that order of methods, and the pressures by a mean 1.0, 1.6, 1.0 and 1.7 powers of ten. For the 16 metal-organics, hypothetical packings included, log10 of the calculated pressure over the measured one averaged +1.2, +1.9, +0.1 and +2.4, and 9 M(acac)3's entropies of sublimation were 12 to 20% too high, which r²SCAN+rVV10's high enthalpies offset.", "Hypothetical packings were off by 24% in 25 enthalpies and 15% in 6 temperatures, in rev-vdW-DF2. The worst temperature, ZrBr4's, was off by -44%.", "A second DFT program, our DFT code, repeated 44 early crystals' static energies on the same structures. It differed by a mean 1.5% in r²SCAN+rVV10, but was always lower in rev-vdW-DF2: by 4 to 7% for compounds with carbon, and by up to 18% for halides.", "In small crystals, 680 eV (six tested) or finer grids (five) moved the static energies by 0.6% at most. Another 3 Å on the least vacuum and the mesh's least repeat (eleven) moved them by up to 0.3%, or 2% in SbI3. A larger cell for the vibrations moved six crystals' entropies by up to 1.6%, and their lowest optical modes by up to 7%, but in 39 whose first cell had forces of over 0.04 eV/Å it moved the entropy by up to 6%, and in 17 of those a low mode by 10 to 58%. ", "For a random 30 early molecules of over 35 atoms, a longer search of the gas's shapes, from another seed, gained at most 0.6 kJ/mol (0.3% of the static energy). "], "spin": {"net_unpaired_electrons": "0", "about": "No other spin of the crystal's own molecule was calculated."}, "sublimation": [{"change": "SiBr4, crystal → SiBr4, gas", "static_energy_kJ_per_mol": {"rev-vdW-DF2": 63.6, "r²SCAN-D4": 52.8, "r²SCAN+rVV10": 59.4, "PBE0-D4": 70.0, "range": "17.2 kJ/mol, 28% of their mean size"}, "enthalpy_at_298_K_kJ_per_mol": {"rev-vdW-DF2": 58.7, "r²SCAN-D4": 47.9, "r²SCAN+rVV10": 54.5, "PBE0-D4": 65.1, "range": "17.2 kJ/mol, 30% of their mean size"}, "entropy_at_298_K_and_1_bar_J_per_mol_K": 159, "zero_point_change_kJ_per_mol": -1.2}], "vapour_pressure_over_the_crystal": {"°C": [-50, 0, 25, 50], "log10_Pa": {"rev-vdW-DF2": [-0.5, 2.1, 3.0, 3.8], "r²SCAN-D4": [2.1, 4.2, 4.9, 5.6], "r²SCAN+rVV10": [0.5, 2.9, 3.8, 4.5], "PBE0-D4": [-2.0, 0.9, 1.9, 2.8], "range": [4.1, 3.3, 3.0, 2.8]}, "K_at_which_it_is_133_Pa_(1_Torr)": {"rev-vdW-DF2": 274, "r²SCAN-D4": 224, "r²SCAN+rVV10": 254, "PBE0-D4": 304, "range": "80 K, 30% of their mean size"}}, "parts_of_the_first_static_energy_kJ_per_mol": {"parting_the_rigid_molecules_in_rev-vdW-DF2": 63.7, "their_relaxing_in_the_gas_in_rev-vdW-DF2": -0.1, "the_D4_term_of_r²SCAN-D4": 35.7, "the_D4_term_of_PBE0-D4": 79.0}, "in_rev-vdW-DF2": {"mean_bonds_Å": {"measured": {"Si–Br": 2.188}, "relaxed_crystal": {"Si–Br": 2.216}, "gas": {"Si–Br": 2.211}}, "crystal": {"density_g_per_cm3": 3.497, "short_contacts_between_molecules_Å": {"Br···Br": 3.86}, "lowest_optical_modes_at_Γ_cm-1": "24 28 28 28 30 30 30 30 30 30 30 30", "space_group": "Pa-3", "hall_symbol": "-P 2ac 2ab 3", "cell_Å_and_degrees": [10.972, 10.972, 10.972, 90.0, 90.0, 90.0], "fractional_sites": "Br 0.2534 0.2534 0.2534; Br 0.4816 0.4909 0.2529; Si 0.3697 0.3697 0.3697"}, "gas": {"SiBr4": {"search": "The learned potential OrbMol-v2 relaxed 8 shaken starts, with any groups turned, and no other isomer tried. DFT relaxed the shape that it has in the crystal's start, and the potential's lowest. They ended within 0.3 kJ/mol.", "dipole_D": 0.0, "symmetry_within_0.3_Å": {"symmetry_number": 12}, "lowest_modes_cm-1": "81 81 127 127 127 233 468 468 468", "structure_Å": "Br -1.038 -1.410 -1.350; Br 1.390 -1.119 1.307; Br -1.489 1.061 1.244; Br 1.137 1.468 -1.200; Si 0.000 0.000 0.000"}}}, "run_times": ["r²SCAN single point on a molecule, to choose its spin, in VASP (5 atoms): 51 s on 16 vCPUs (Intel Xeon).", "rev-vdW-DF2 relaxation of a crystal and its cell in VASP (40 atoms): 195 s on 16 vCPUs (Intel Xeon).", "rev-vdW-DF2 force constants of a crystal by finite differences in VASP (40 atoms): 296 s on 16 vCPUs (AMD EPYC).", "phonons and free energies from the force constants, in Phonopy (40 atoms): 3 s on 4 vCPUs (AMD EPYC).", "single points on a crystal, up to r²SCAN+rVV10, in VASP (40 atoms): 276 s on 16 vCPUs (AMD EPYC).", "single points on a crystal, up to PBE0, in VASP (40 atoms): 993 s on 16 vCPUs (AMD EPYC).", "rev-vdW-DF2 single point on a molecule in its crystal's shape, in VASP (5 atoms): 39 s on 16 vCPUs (AMD EPYC).", "a search of a molecule's shapes, with the learned potential OrbMol-v2 (5 atoms): 11 s on 8 vCPUs (AMD EPYC).", "rev-vdW-DF2 relaxation of a molecule in VASP, 2 runs (5 atoms): 104 to 132 s each on 16 vCPUs (Intel Xeon).", "rev-vdW-DF2 force constants of a molecule by finite differences in VASP (5 atoms): 302 s on 16 vCPUs (AMD EPYC).", "single points on a molecule, up to r²SCAN+rVV10, in VASP (5 atoms): 126 s on 16 vCPUs (Intel Xeon).", "single points on a molecule, up to PBE0, in VASP (5 atoms): 64 s on 16 vCPUs (AMD EPYC)."]}